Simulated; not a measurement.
{"formula": "TaNi2Ru", "space_group": "I4/mmm", "property": "Mössbauer parameters", "of": {"nucleus": "99Ru"}, "method": {"name": "r²SCAN", "program": "dft", "known_error": "In our tests its isomer shifts missed 11 measured ones by 0.06 mm/s on average, of a range of 1.9."}, "notes": ["The parameters are for atoms at rest. Velocities are for the γ ray of 89.4 keV. The coupling is eQVzz, for the excited level's tabulated quadrupole moment Q of +231 mb (Stone, IAEA, INDC(NDS)-0833, 2021).", "The hyperfine field rests on the calculated magnetic order, leaves out its orbital and dipolar parts, which can be as large, and isn't given as a value. In our tests on two oxides, with parallel spins, it was 0.9 and 2.9 times the measured one.", "The isomer shift is against Ru metal, from the density at the nucleus by a straight line that is fitted to the measured shifts of 11 sites. Four of those are complex ions, which we calculated in salts of our own choice. We haven't compared this nucleus's calculated couplings with measured ones.", "Spin–orbit coupling is left out, which can move the gradients at and beside Ta. In our tests it moved some heavy elements' by next to nothing, and Bi's in Bi₂Se₃ by over half.", "The gradients are those of the magnetic state, whose order, uneven filling of the orbitals or slight distortion can give a site a gradient or an asymmetry that the structure's symmetry forbids.", "The remaining notes are on the crystal's structure and ground state.", "r²SCAN can give a metal moments that are too large, or that the real one lacks, and can choose the wrong order."], "structure": {"cell": {"a": 3.661, "c": 7.736}, "sites": [["Ta", "2a", 0, 0, 0], ["Ni", "4d", 0, 0.5, 0.25], ["Ru", "2b", 0, 0, 0.5]], "relaxed_in": "r²SCAN", "starting_structure": "a calculated one from the Alexandria database"}, "values": {"sites": {"Ru": {"isomer_shift_mm_per_s": 0.04, "quadrupole_coupling_mm_per_s": -0.98, "Vzz_1e21_V_per_m2": -12.7, "asymmetry": 0, "Vzz_axis": "along c", "contact_hyperfine_field_T": null}}}, "ground_state": {"method": "r²SCAN", "program": "dft", "energy_above_hull_meV_per_atom": 50, "magnetic_order": "ferromagnetic"}, "notes_on_the_results": {"notes": ["At Ru the calculation gives a contact hyperfine field of −6.8 T, counted as positive along the crystal's net spin moment.", "By Löwdin's projections, Ru's d orbitals hold 7.46 electrons, and dxy + dx²−y² − (dxz + dyz)/2 − dz² is −0.06, with z along the axis of Vzz. These counts move charge from anions to cations, so they compare only between sites with like neighbours, and to about 0.03 electron. A positive imbalance makes Vzz more positive, but uneven p orbitals, which aren't counted, often outweigh it.", "The remaining notes are on the crystal's structure and ground state.", "The crystal lies 50 meV per atom above another structure of this formula, one from Alexandria in space group P4/mmm."]}, "run_times": {"this_property": ["r²SCAN single point with electric field gradients, 2 runs (4 atoms, spin-polarised): 17 s (7,776 k-points) and 1.7 min (21,296 k-points) on 16 vCPUs.", "r²SCAN single point (4 atoms, 3,888 k-points, spin-polarised): 1.8 min on 4 vCPUs (Intel Xeon).", "Together these used 39 vCPU-minutes."]}}